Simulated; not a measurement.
{"material": "amorphous Zr₈₅Ta₉La₆ oxide", "nominal_atomic_percent": {"La": 1.99, "O": 66.83, "Ta": 2.99, "Zr": 28.19}, "how_its_cells_were_made": "The learned potential PET-MAD-S 1.6 cooled 6 melts of about 100 atoms (starting temperature 3800 to 4300 K) at 83 to 94 K/ps, with its pressure corrected to DFT's, to 45% of their starting temperature, and then to 300 K in a few ps. VASP, in r²SCAN+rVV10 without spin, then relaxed each glass's atoms and volume at 0 K. Springs kept the hot anions from pairing. So fast a quench leaves more disorder than a real glass has, and the composition may really crystallise or unmix.", "cell": "Number 6 of 6. One cell's values scatter about the glass's.", "atoms_in_the_cell": {"La": 3, "O": 68, "Ta": 3, "Zr": 28}, "structure": {"method": "A learned potential's quench, last relaxed in r²SCAN+rVV10 by our DFT code.", "cubic_cell_side_angstrom": 10.94, "positions_angstrom": {"La": [[5.81, 4.05, 2.62], [3.28, 0.62, 0.5], [0.29, 3.46, 6.06]], "O": [[4.13, 6.93, 3.45], [2.56, 10.11, 9.4], [8.8, 6.41, 6.36], [0.94, 6.19, 10.09], [8.85, 8.99, 6.14], [7.97, 8.07, 10.81], [7.87, 9.18, 8.41], [6.37, 5.14, 0.04], [7.95, 1.06, 7.16], [9.73, 4.62, 4.63], [4.23, 4.0, 4.74], [7.31, 2.01, 9.47], [4.39, 4.84, 9.06], [9.51, 2.45, 10.53], [5.52, 3.01, 7.5], [0.05, 4.21, 1.59], [3.31, 9.39, 6.38], [10.59, 1.5, 7.29], [8.97, 6.13, 1.18], [3.65, 6.39, 5.9], [5.54, 9.95, 9.86], [10.85, 8.54, 0.38], [6.67, 7.81, 5.23], [9.43, 10.45, 4.13], [1.8, 0.91, 4.57], [3.21, 4.56, 2.37], [8.85, 3.73, 7.0], [7.47, 5.36, 3.72], [4.82, 10.19, 1.46], [1.98, 3.6, 10.8], [0.78, 9.73, 3.16], [3.17, 6.75, 0.5], [4.06, 2.11, 9.75], [8.13, 3.32, 2.1], [6.41, 5.51, 6.53], [0.35, 9.97, 6.31], [8.67, 8.91, 2.15], [1.15, 6.58, 2.53], [2.25, 1.25, 7.63], [0.41, 8.88, 8.82], [4.33, 1.77, 2.47], [1.57, 1.67, 2.09], [2.6, 3.96, 7.17], [5.39, 8.26, 7.27], [6.05, 2.62, 0.65], [9.9, 1.23, 1.69], [3.51, 7.78, 9.07], [9.35, 7.07, 9.06], [8.02, 10.66, 10.78], [9.68, 7.53, 4.06], [0.2, 3.71, 8.64], [5.46, 0.21, 7.57], [7.03, 0.42, 2.14], [1.65, 4.02, 4.32], [5.53, 7.72, 0.7], [4.51, 1.28, 4.9], [6.17, 8.96, 3.02], [9.74, 0.03, 8.96], [1.39, 7.7, 4.97], [6.64, 6.71, 9.03], [6.96, 3.11, 5.04], [10.11, 1.75, 4.81], [1.16, 1.31, 10.01], [3.78, 9.5, 3.85], [8.93, 4.75, 9.53], [6.79, 10.81, 4.89], [2.47, 9.22, 0.97], [0.3, 6.08, 7.13]], "Ta": [[10.64, 5.59, 8.82], [7.97, 6.16, 10.48], [7.91, 4.73, 5.55]], "Zr": [[9.49, 9.1, 9.81], [2.54, 5.84, 4.14], [5.65, 3.29, 9.71], [7.05, 10.9, 8.88], [3.0, 2.44, 3.82], [1.83, 8.28, 10.25], [10.47, 7.67, 5.92], [10.68, 8.2, 2.37], [1.98, 9.81, 4.96], [4.83, 6.61, 10.0], [4.68, 8.05, 5.3], [6.87, 9.38, 1.03], [9.28, 4.79, 2.67], [2.37, 2.83, 8.82], [1.86, 5.21, 1.05], [7.96, 9.0, 4.09], [10.91, 0.74, 3.3], [4.46, 4.61, 6.68], [7.92, 1.69, 0.8], [5.39, 0.08, 3.35], [6.1, 1.55, 6.11], [9.2, 2.43, 8.52], [0.84, 0.0, 8.36], [4.03, 8.31, 1.92], [4.21, 9.65, 8.24], [9.46, 0.18, 6.05], [7.34, 7.57, 7.21], [0.31, 2.43, 0.57]]}}, "density": {"method": "The volume that VASP's r²SCAN+rVV10 gave after the learned potential's quench.", "known_error": "It was 4% from the measured density (root mean square) in 45 oxide glasses and dense films.", "g_per_cm3": 5.84}, "thermal_conductivity": {"method": "Calculated by the harmonic theory of Allen and Feldman, in r²SCAN+rVV10 without spin, by our plane-wave PAW DFT code. That relaxed the cell's atoms again at its volume, to 0.003 eV/Å, and found its force constants by perturbation theory, at 500 eV and Γ. They were interpolated to 4×4×4 wavevectors, with the long-ranged forces of the Born charges. A mode's diffusivity sums its couplings to the others by the heat flux, and we gave that sum's delta function a Gaussian's standard deviation of 1.1 meV, which is four spacings of the lower half of the modes. The modes have Bose–Einstein statistics, and the structure is frozen at every temperature. Anharmonicity, the long free paths of sound waves, any electrons' heat and a film's interfaces are left out.", "known_error": "It usually reads low, and it failed its check on films. For about 55 bulk oxide glasses at room temperature, it gave a median 0.8 of the measured value, and 0.65 to 1.1 for eight in ten. About a quarter of those were measured as diffusivities, which we multiplied by our own heat capacities. For 19 oxide and nitride films the median was 0.8 too, but that range was 0.5 to 1.6, and it predicted the changes between one laboratory's films no better than assuming none. In–Zn and In–Ga–Zn oxides read 0.45 to 0.75, and no oxide of Hf or Zr could be checked. Other temperatures are nearly unchecked, and the cold values can be much lower still, as Si₃N₄'s was at 100 K.", "at_300_k_w_per_m_k": 0.945, "along_x_y_and_z_at_300_k_w_per_m_k": [0.991, 0.871, 0.972], "by_temperature_w_per_m_k": {"100 K": 0.45, "150 K": 0.643, "200 K": 0.781, "250 K": 0.877, "300 K": 0.945, "400 K": 1.03, "500 K": 1.07, "600 K": 1.1}}, "dielectric_response": {"method": "Perturbation theory in r²SCAN+rVV10 by our DFT code, on a shifted 2×2×2 mesh, with the ions' part from the harmonic modes at Γ. One soft mode can dominate that part in a cell.", "known_error": "These weren't themselves checked against measurements. In 356 oxide cells both constants were a median 2% above those of a method in VASP, whose static constant erred by about 25% against measured oxides. That one was 1.6 to 1.8 times too high for five of nine films with much La or Zr, and only 0.4 to 0.6 of the four highest measured constants, those of Nb₂O₅, SrTa₂O₆, LaLuO₃ and a bismuth borate.", "electronic_dielectric_constant": 4.64, "static_dielectric_constant": 25.3, "mean_born_charges_e": {"La": 4.33, "O": -2.59, "Ta": 5.87, "Zr": 5.2}}, "run_times": ["r²SCAN+rVV10 relaxation, perturbation theory with a field and Allen–Feldman sums in our DFT code (102 atoms): 587 s on 16 vCPUs (AMD EPYC)."]}